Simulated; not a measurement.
{"formula": "MnB2", "space_group": "P6/mmm", "property": "relaxed structure and ground state", "method": {"name": "r²SCANh", "program": "dft", "in_general": "The crystal is relaxed with density functional theory in a plane-wave PAW code, using r²SCANh, a hybrid of r²SCAN with a tenth of exact exchange, with spin. DFT starts from a learned potential's guess (PET-MAD or PET-OMat) where that lies near the starting structure, and from the starting structure too where the guess goes far. A few collinear magnetic orders are tried wherever a moment survives, and the relaxation keeps the starting symmetry unless such an order lowers it. All this is at 0 K, for perfectly ordered crystals, without zero-point energy, spin–orbit coupling, a Hubbard U or long-range dispersion forces. Here r²SCAN relaxes each crystal first and searches its magnetic orders. r²SCANh then relaxes it again on a coarser k-mesh, and its energy is corrected to the usual mesh by the change that r²SCAN shows between the two. That leaves an error of about 2 meV per atom in an insulator, and up to 20 in a metal. Where both functionals give a crystal no moments and a gap of over 0.15 eV, and r²SCAN shows that the coarser mesh displaces its structure, that is corrected in the same way.", "caveats": ["In a magnetic alloy or element, r²SCANh has several states of the d orbitals, and one of lower symmetry may lie below this one. In our tests in HSE06 one did in four of eight such metals, by 0.04 to 0.21 eV per atom. Opposed spins can themselves lower the symmetry and reach such a state, so the difference between the two orders may be off by as much."]}, "notes": ["In a magnetic alloy or element, r²SCANh has several states of the d orbitals, and one of lower symmetry may lie below this one. In our tests in HSE06 one did in four of eight such metals, by 0.04 to 0.21 eV per atom. Opposed spins can themselves lower the symmetry and reach such a state, so the difference between the two orders may be off by as much.", "r²SCANh began from r²SCAN's result, and ran on a coarser k-mesh. Its energy is corrected to the usual mesh by the change that r²SCAN shows between the two, which in a metal leaves it uncertain by 5 to 20 meV per atom."], "caution": "Some of these results are doubtful; see the notes after them.", "values": {"volume_Å3_per_atom": 8.15, "density_g_per_cm3": 5.2, "formation_energy_eV_per_atom": -0.268, "magnetic_order": "antiferromagnetic", "net_spin_moment_μB_per_formula_unit": 0.0, "largest_atomic_spin_moment_μB": 3.36}, "structure": {"cell": {"a": 3.02, "c": 3.095}, "sites": [["Mn", "1a", 0, 0, 0], ["B", "2d", "1/3", "2/3", 0.5]], "relaxed_in": "r²SCANh", "starting_structure": "a measured one from the Crystallography Open Database", "before_relaxation": {"space_group": "P6/mmm", "cell": {"a": 3.007, "c": 3.037}, "sites": [["Mn", "1a", 0, 0, 0], ["B", "2d", "1/3", "2/3", 0.5]]}}, "measured": ["Measured at an unlisted temperature: a = 3.007 Å and c = 3.037 Å (Acta Chemica Scandinavica, 1960; COD 9015638). The relaxed volume is 2.8% larger."], "notes_on_the_results": {"notes": ["Relaxed MnB₂: space group P6/mmm, 3 atoms in the primitive cell, 8.15 Å³ per atom, 5.20 g/cm³", "Neighbours: Mn has 12 B at 2.33 Å and 8 Mn (6 at 3.02 and 2 at 3.10 Å). B has 3 B at 1.74 Å and 6 Mn at 2.33 Å.", "Formation energy: −0.268 eV per atom, from antiferromagnetic δ-Mn (space group Im-3m, not its usual form) and α-rhombohedral B (space group R-3m).", "Magnetism: antiferromagnetic, with no net moment. Spins are parallel out to 3.02 Å, and opposed in all of the Mn–Mn pairs at 3.10 Å and in all at 4.32 Å. The spins form alternating (001) layers, 3.1 Å apart. The moments within atomic spheres, whose radii are about 0.4 of each atom's shortest bond and so grow with it, are Mn ±3.36 μB. r²SCAN searched the magnetic orders from nine collinear starts, and its best with opposed spins was then relaxed in r²SCANh, as were parallel spins. In r²SCANh it lies 266 meV per Mn below them, give or take 60 on these k-meshes. In r²SCAN itself, the best order with opposed spins lies 212 meV per Mn below parallel spins.", "r²SCAN had relaxed the crystal to 7.87 Å³ per atom.", "Band gap (r²SCANh): not settled. The run ends with no gap, but an unscreened hybrid keeps a slight overlap of bands that its start had, so a gap of a few tenths of an eV isn't ruled out."]}, "run_times": {"this_calculation": ["r²SCAN single point, 15 runs: from 4 s (3 atoms, 8×8×8 k-mesh, spin-polarised) to 13 s (3 atoms, 10,164 k-points, spin-polarised) on 4 vCPUs (AMD EPYC), summing to 1.7 min.", "r²SCAN relaxation, 2 runs (spin-polarised): 9 s (6 atoms, 882 k-points, 6 steps) and 10 s (3 atoms, 1,911 k-points, 9 steps) on 4 vCPUs (AMD EPYC).", "r²SCAN relaxation, 3 runs (spin-polarised): from 4 s (6 atoms, 800 k-points, 7 steps) to 10 s (6 atoms, 792 k-points, 9 steps) on 16 vCPUs (AMD EPYC), summing to 21 s.", "r²SCANh single point, 4 runs (spin-polarised): from 37 s (3 atoms, 1,210 k-points) to 53 s (6 atoms, 605 k-points) on 16 vCPUs, summing to 3.0 min.", "r²SCANh relaxation, 2 runs (spin-polarised): 7.3 min (3 atoms, 1,210 k-points, 7 steps) and 7.5 min (6 atoms, 605 k-points, 5 steps) on 16 vCPUs (Intel Xeon).", "Together these used 5.0 vCPU-hours."]}}